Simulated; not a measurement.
{"formula": "La0.25Y0.75VO3", "space_group": "P2_1/c", "property": "random alloy", "of": {"alloy": "La1-xYxVO3", "x": 0.75}, "method": {"name": "r²SCAN+U (U = 1 eV on V) on a special quasirandom cell of 80 atoms, at 0 K and without the entropy of mixing; the gap is HSE06's without spin–orbit coupling, from that cell's highest filled level to its lowest empty one", "program": "The DFT code, and icet 4.0 for the arrangement", "known_error": "In our tests on seven magnetic oxides of Ti or V, HSE06's gap was 0.9 to 2.2 eV wider than the measured one."}, "notes": ["The gap is that of one small arrangement, whose outermost levels may lie on a few atoms, so it can differ in a larger cell.", "In our tests two codes' mixing energies differed by up to 1.3 meV per atom, which here would be 0.03 eV in the interaction parameter.", "r²SCAN+U can choose the wrong magnetic order for an end member, or give one to a crystal that really has none.", "The cell holds only 4 La atoms, so it is a rough stand-in for a random alloy.", "The distances are means over each shared site's 8 nearest atoms.", "The formation energy is relative to double hcp La, hcp Y (ferromagnetic in r²SCAN, unlike the real metal; the moments lower that metal by about 40 meV per Y atom), V's fitted energy and O₂'s fitted energy."], "values": {"band_gap_eV": 2.47, "mixing_energy_meV_per_atom": 14.2, "interaction_parameter_eV_per_shared_site": 0.38, "formation_energy_eV_per_atom": -3.268, "net_spin_moment_μB_per_atom": 0.4, "mean_sizes_of_spin_moments_in_atomic_spheres_μB": {"V": 1.51}, "density_g_per_cm3": 5.77, "volume_Å3_per_atom": 11.53, "volume_above_vegards_law_percent": 0.2, "mean_nearest_neighbour_distances_Å": {"La–O": 2.54, "Y–O": 2.44}}, "structure": {"cell": {"a": 5.357, "b": 5.642, "c": 9.306, "beta": 124.96}, "sites": [[{"La": 0.25, "Y": 0.75}, "4e", 0.2323, 0.0627, 0.7496], ["V", "2a", 0, 0, 0], ["V", "2d", 0.5, 0, 0.5], ["O", "4e", 0.1417, 0.1993, 0.4463], ["O", "4e", 0.2499, 0.6982, 0.4466], ["O", "4e", 0.3544, 0.0354, 0.2511]], "relaxed_in": "r²SCAN+U", "starting_structure": "one between the relaxed LaVO3 and YVO3, both begun in the structure of LaVO3, which is a measured one from the Crystallography Open Database"}, "ground_state": {"method": "r²SCAN+U", "program": "dft", "energy_above_hull_meV_per_atom": 14}, "notes_on_the_results": {"notes": ["The cell's spins were started in the ferromagnetic order that was found for YVO3, with its ions' orbitals filled as in the end members. Another cell, which was started in LaVO3's order, gave a mixing energy of 15.2 meV per atom, at x = 0.75. No other start was tried, so a lower state may exist, and a real alloy's spins may be disordered. The mixing energy is taken from each end member's own lowest state, which for LaVO3 is antiferromagnetic.", "The structure is the supercell's average, in LaVO3's symmetry, and the atoms lie up to 0.15 Å from its sites. A learned potential took the relaxation's first steps, and DFT finished it."]}, "run_times": {"this_property": ["r²SCAN+U single point, 22 runs (20 atoms): from 9 s (36 k-points, light settings) to 75 s (36 k-points, spin-polarised) on 4 vCPUs, summing to 13 min.", "r²SCAN+U single point, 42 runs (spin-polarised): from 11 s (20 atoms, 36 k-points, light settings) to 20 min (80 atoms, 48 k-points) on 16 vCPUs, summing to 61 min.", "r²SCAN+U search for the lowest filling of the orbitals, 6 runs (20 atoms, spin-polarised, light settings): from 95 s (12 k-points) to 5.2 min (18 k-points) on 4 vCPUs, summing to 17 min.", "r²SCAN+U relaxation, 4 runs (20 atoms, 36 k-points, spin-polarised): from 51 s (5 steps) to 4.1 min (14 steps) on 4 vCPUs (Intel Xeon), summing to 7.8 min.", "r²SCAN+U relaxation, 2 runs (20 atoms, 150 k-points, spin-polarised, 2 steps): 4 to 8 s each on one H100 GPU.", "r²SCAN+U relaxation, 9 runs (spin-polarised): from 18 s (20 atoms, 48 k-points, 2 steps) to 15 min (80 atoms, 3×3×3 k-mesh, 5 steps) on 16 vCPUs (AMD EPYC), summing to 35 min.", "r²SCAN+U single point with band energies, 5 runs (spin-polarised): from 21 s (20 atoms, 200 k-points, bands at 24 k-points) to 20 min (80 atoms, 48 k-points, bands at 37 k-points) on 16 vCPUs, summing to 41 min.", "r²SCAN+U single point with band energies, 2 runs (20 atoms, 150 k-points, spin-polarised): 47 s (bands at 30 k-points) and 94 s (bands at 52 k-points) on 4 vCPUs.", "The learned potential PET-OMat, first guess at the structure, which DFT may not use (20 atoms): 10 s on 4 vCPUs (AMD EPYC).", "The learned potential PET-OMat, relaxations of the shaken end members, with the choice of their supercell (80 atoms): 37 s on 4 vCPUs (AMD EPYC).", "icet and the learned potential PET-OMat, search for a special quasirandom structure, and its relaxation to start DFT from (80 atoms): 46 s on 4 vCPUs (AMD EPYC).", "r²SCAN+U relaxation, with its SCF unconverged (80 atoms, 3×3×3 k-mesh, spin-polarised): 26 min on 16 vCPUs (AMD EPYC).", "r²SCAN+U relaxation, unconverged (80 atoms, 3×3×3 k-mesh, spin-polarised, 6 steps): 5.9 h on 32 vCPUs (AMD EPYC).", "r²SCAN+U relaxation, unconverged (80 atoms, 3×3×3 k-mesh, spin-polarised, 6 steps): 30 min on 16 vCPUs (AMD EPYC).", "HSE06 single point with band energies (80 atoms, 8 k-points, bands at 3 k-points, spin-polarised): 12 min on 32 vCPUs (AMD EPYC).", "Together these used 249 vCPU-hours and 13 s of an H100.", "Its runs, timed or not, include those on its pure end members."]}}